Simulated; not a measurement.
{"formula": "ScPSe2S2", "space_group": "P-1", "property": "relaxed structure and formation energy", "method": {"name": "r²SCAN+rVV10", "program": "dft", "known_error": "On layered crystals in our tests, it missed measured formation enthalpies by 0.08 eV per atom and volumes by 1.9% on average. Its competing phases and elements may have used one too. Put on one zero, their energies agreed within 0.13 meV per atom in nine of ten, but about one magnetic run in fifty ended in another state."}, "notes": ["A learned potential took the relaxation's first steps, and DFT finished it. No distortion of lower symmetry was looked for, except any that an order of spins or orbitals brings, so the crystal may be unstable against one.", "The hull is built from a list of measured and predicted phases of these elements, in the same method. Most of those were relaxed by a learned potential and then loosely by DFT, which in a few left the potential's cell as it was.", "In our tests the cohesive energies of 22 transition metals missed by 0.4 eV per atom on average, and a compound carries its elements' errors in proportion.", "A label such as Se1 counts that element's sites, in the structure's order.", "The formation energy is relative to hcp Sc (ferromagnetic in r²SCAN+rVV10, unlike the real metal; the moments lower that metal by about 40 meV per Sc atom), black P (measured enthalpies usually start from red P or else from white P, which lies higher), trigonal Se and orthorhombic S₈.", "Our list of phases has no other structure of this formula, so none was compared.", "The gap in r²SCAN+rVV10 is typically 20 to 30% too narrow, by our tests."], "values": {"formation_energy_eV_per_atom": -0.976, "energy_above_hull_meV_per_atom": 5, "cohesive_energy_eV_per_atom": 4.2, "band_gap_eV": 1.6, "gap_is_direct": false, "least_direct_gap_eV": 1.69, "density_g_per_cm3": 3.44, "volume_Å3_per_atom": 23.96, "magnetic_order": "none", "dimensions_of_bonding": 2, "is_polar": false, "nearest_neighbours_Å": {"P–S": 2.06, "P–Se": 2.17, "Sc–S": 2.64}, "neighbours": {"Sc": "4 S at 2.64 to 2.79 Å and 3 Se (1 at 2.67, 1 at 2.75 and 1 at 2.88 Å)", "P": "2 S at 2.06 Å and 2 Se at 2.17 and 2.23 Å", "Se1": "1 P at 2.23 Å and 2 Sc at 2.75 and 2.88 Å", "Se2": "1 P at 2.17 Å and 1 Sc at 2.67 Å (P–Se–Sc 84°)", "S1": "1 P at 2.06 Å and 2 Sc at 2.64 and 2.79 Å", "S2": "1 P at 2.06 Å and 2 Sc at 2.66 and 2.73 Å"}, "lowest_mixture_of_other_formulas": [{"formula": "Sc2S3", "space_group": "Fddd", "share_of_atoms": 0.333, "formation_energy_eV_per_atom": -2.215, "structure_is_from": "the Materials Project"}, {"formula": "P2Se7", "space_group": "P-1", "share_of_atoms": 0.3, "formation_energy_eV_per_atom": -0.041, "structure_is_by_analogy": true}, {"formula": "ScPS4", "space_group": "P-1", "share_of_atoms": 0.2, "formation_energy_eV_per_atom": -1.094, "structure_is_from": "the Materials Project"}, {"formula": "P2Se3", "space_group": "P2_1/c", "share_of_atoms": 0.167, "formation_energy_eV_per_atom": -0.069, "structure_is_by_analogy": true}], "energy_above_that_mixture_meV_per_atom": 5}, "structure": {"cell": {"a": 6.437, "b": 6.606, "c": 6.938, "alpha": 84.02, "beta": 88.75, "gamma": 78.58}, "sites": [["Sc", "2i", 0.2077, 0.1918, 0.0655], ["P", "2i", 0.3136, 0.7714, 0.8152], ["Se", "2i", 0.0689, 0.0559, 0.7385], ["Se", "2i", 0.4102, 0.2715, 0.3719], ["S", "2i", 0.1261, 0.5531, 0.8098], ["S", "2i", 0.4148, 0.7874, 0.0916]], "relaxed_in": "r²SCAN+rVV10", "before_relaxation": {"source": "a calculated one from the Open Quantum Materials Database", "space_group": "P-1", "cell": {"a": 6.453, "b": 6.656, "c": 7.343, "alpha": 86.12, "beta": 88.41, "gamma": 79.14}, "sites": [["Sc", "2i", 0.207, 0.1948, 0.0603], ["P", "2i", 0.3138, 0.7642, 0.8213], ["Se", "2i", 0.0675, 0.0419, 0.7494], ["Se", "2i", 0.4053, 0.2763, 0.3558], ["S", "2i", 0.1264, 0.5436, 0.8179], ["S", "2i", 0.4101, 0.792, 0.0828]]}}, "notes_on_the_results": {"notes": ["Through its 3 Se and 4 S, Sc shares edges with 3 Sc and 3 P, and a corner with 1 P. Through its 2 Se and 2 S, P shares edges with 3 Sc, and a corner with 1 Sc.", "The strongest bonds, judged by their lengths, form layers, and the shortest contact between those is Se–Se at 3.63 Å.", "No moments survive from a start with parallel spins.", "The band gap is indirect, from the zone-boundary point k = (0.5, 0, 0) to Γ. The least direct gap lies at Γ. Here k is in the reciprocal axes of the conventional cell."]}, "run_times": {"relaxation_and_ground_state": ["The learned potential PET-MAD, first guess at the structure, which DFT may not use (12 atoms): 20 s on 4 vCPUs (AMD EPYC).", "r²SCAN+rVV10 single point (12 atoms, 36 k-points, spin-polarised): 7 s on 16 vCPUs (AMD EPYC).", "r²SCAN+rVV10 relaxation, 2 runs (12 atoms): 14 s (36 k-points, 10 steps) and 15 s (144 k-points, 2 steps) on 16 vCPUs (AMD EPYC).", "r²SCAN+rVV10 single point with band energies, 2 runs (12 atoms, 36 k-points): 8 s (bands at 29 k-points) and 11 s (bands at 146 k-points) on 16 vCPUs (AMD EPYC).", "Together these used 16 vCPU-minutes."]}}